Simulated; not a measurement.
{"formula": "Rb2As3", "space_group": "Fmmm", "property": "relaxed structure and formation energy", "method": {"name": "r²SCAN+rVV10", "program": "dft", "known_error": "On compounds with a large volume per atom in our tests, it missed measured formation enthalpies by 0.06 eV per atom and volumes by 1.7% on average. Its competing phases and elements may have used one too. Put on one zero, their energies agreed within 0.13 meV per atom in nine of ten, but about one magnetic run in fifty ended in another state."}, "notes": ["A learned potential took the relaxation's first steps, and DFT finished it. No distortion of lower symmetry was looked for, except any that an order of spins or orbitals brings, so the crystal may be unstable against one.", "The hull is built from a list of measured and predicted phases of these elements, in the same method. Most of those were relaxed by a learned potential and then loosely by DFT, which in a few left the potential's cell as it was.", "A label such as Rb1 counts that element's sites, in the structure's order.", "The formation energy is relative to bcc Rb and grey As.", "Our list of phases has no other structure of this formula, so none was compared."], "caution": "Some of these results are doubtful; see the notes after them.", "structure": {"cell": {"a": 9.049, "b": 10.098, "c": 15.087}, "sites": [["Rb", "8f", 0.25, 0.25, 0.25], ["Rb", "8h", 0, 0.2364, 0], ["As", "8i", 0, 0, 0.341], ["As", "16n", 0.2282, 0, 0.4209]], "relaxed_in": "r²SCAN+rVV10", "before_relaxation": {"source": "a calculated one from the Materials Project", "space_group": "Fmmm", "cell": {"a": 9.171, "b": 10.19, "c": 15.289}, "sites": [["Rb", "8f", 0.25, 0.25, 0.25], ["Rb", "8h", 0, 0.2365, 0], ["As", "8i", 0, 0, 0.3429], ["As", "16n", 0.2258, 0, 0.4217]]}}, "values": {"formation_energy_eV_per_atom": -0.539, "energy_above_hull_meV_per_atom": 0, "cohesive_energy_eV_per_atom": 2.71, "band_gap_eV": 0.62, "gap_is_direct": false, "least_direct_gap_eV": 0.64, "density_g_per_cm3": 3.81, "volume_Å3_per_atom": 34.47, "magnetic_order": "none", "dimensions_of_bonding": 3, "is_polar": false, "nearest_neighbours_Å": {"As–As": 2.39, "Rb–As": 3.57}, "neighbours": {"Rb1": "8 As (4 at 3.61 and 4 at 3.66 Å)", "Rb2": "10 As (4 at 3.57, 2 at 3.58 and 4 at 3.63 Å)", "As1": "2 As at 2.39 Å (119° apart) and 6 Rb (2 at 3.58 and 4 at 3.66 Å)", "As2": "2 As at 2.39 Å (120° apart) and 6 Rb (2 at 3.57, 2 at 3.61 and 2 at 3.63 Å)"}, "lowest_mixture_of_other_formulas": [{"formula": "RbAs", "space_group": "P2_12_12_1", "share_of_atoms": 0.5, "formation_energy_eV_per_atom": -0.577, "structure_is_from": "the Materials Project"}, {"formula": "Rb3As7", "space_group": "Pbca", "share_of_atoms": 0.5, "formation_energy_eV_per_atom": -0.457, "structure_is_from": "the Materials Project"}], "energy_above_that_mixture_meV_per_atom": -22}, "notes_on_the_results": {"notes": ["With a gap as narrow as this crystal's, r²SCAN+rVV10 can put the wrong valley lowest, as it does in Ge.", "The relaxed crystal is itself among the listed phases, one from the Materials Project, and the Materials Project or the COD lists a sample in its space group.", "No moments survive from a start with parallel spins.", "The band gap is indirect, from the zone-boundary point k = (0, 1, 0) to a point near k = (0.18, 1, 0). At their nearest, the two edges' k-points lie 0.12 Å⁻¹ apart. The least direct gap lies at the zone-boundary point k = (0, 1, 0). Here k is in the reciprocal axes of the conventional cell.", "At its size, the gap in r²SCAN+rVV10 is typically 20 to 40% too narrow, by our tests, and can be under half the real one."]}, "run_times": {"relaxation_and_ground_state": ["r²SCAN+rVV10 single point, 2 runs (10 atoms): 13 s (128 k-points) and 18 s (32 k-points, spin-polarised) on 4 vCPUs (AMD EPYC).", "r²SCAN+rVV10 relaxation (10 atoms, 75 k-points, 6 steps): 9 s on 16 vCPUs (AMD EPYC).", "r²SCAN+rVV10 single point with band energies (10 atoms, 75 k-points, bands at 71 k-points): 9 s on 16 vCPUs (AMD EPYC).", "r²SCAN+rVV10 single point with band energies, 3 runs (10 atoms, 75 k-points): from 11 s (bands at 5 k-points) to 11 s (bands at 10 k-points) on 4 vCPUs (AMD EPYC), summing to 33 s.", "Together these used 9.1 vCPU-minutes."]}}